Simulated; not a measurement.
{"formula": "Ba2SrWO6", "space_group": "P2_1/c", "property": "relaxed structure and formation energy", "method": {"name": "r²SCAN", "program": "dft", "known_error": "On oxides and halides in our tests, it missed measured formation enthalpies by 0.07 eV per atom and volumes by 1% on average. Its competing phases and elements may have used any of our builds. Put on one zero, their energies agreed within 0.13 meV per atom in nine of ten, but about one magnetic run in fifty ended in another state."}, "notes": ["A learned potential took the relaxation's first steps, and DFT finished it. No distortion of lower symmetry was looked for, except any that an order of spins or orbitals brings, so the crystal may be unstable against one.", "The values with spin–orbit coupling rest on a further run, with no atom moved. All the others leave it out.", "The hull is built from a list of measured and predicted phases of these elements, in the same method. Most of those were relaxed by a learned potential and then loosely by DFT, which in a few left the potential's cell as it was.", "In our tests the cohesive energies of 22 transition metals missed by 0.4 eV per atom on average, and a compound carries its elements' errors in proportion.", "A label such as O1 counts that element's sites, in the structure's order.", "Through its 9 O, Ba shares faces with 1 Sr and 1 W, edges with 6 Ba, 3 Sr and 3 W, and corners with 6 Ba. Through its 6 O, Sr shares faces with 2 Ba, edges with 6 Ba, and corners with 6 W. Through its 6 O, W shares faces with 2 Ba, edges with 6 Ba, and corners with 6 Sr.", "The formation energy is relative to bcc Ba, fcc Sr (ferromagnetic in r²SCAN, unlike the real metal; the moments lower that metal by about 8 meV per Sr atom), bcc W and O₂ molecules.", "In a wide-gap oxide of Ti, V, Nb, Ta, Mo or W, the gap in r²SCAN is typically 0 to 15% below the measured edge of absorption, by our tests."], "structure": {"cell": {"a": 6.112, "b": 6.056, "c": 10.466, "beta": 125.07}, "sites": [["Ba", "4e", 0.257, 0.0169, 0.7512], ["Sr", "2a", 0, 0, 0], ["W", "2d", 0.5, 0, 0.5], ["O", "4e", 0.2113, 0.0111, 0.2811], ["O", "4e", 0.2994, 0.7039, 0.0368], ["O", "4e", 0.3415, 0.2433, 0.5393]], "relaxed_in": "r²SCAN", "before_relaxation": {"source": "a calculated one from the Alexandria database", "space_group": "P2_1/c", "cell": {"a": 6.18, "b": 6.152, "c": 10.6, "beta": 124.94}, "sites": [["Ba", "4e", 0.2583, 0.0206, 0.7511], ["Sr", "2a", 0, 0, 0], ["W", "2d", 0.5, 0, 0.5], ["O", "4e", 0.2089, 0.0143, 0.2803], ["O", "4e", 0.2963, 0.7027, 0.0371], ["O", "4e", 0.3442, 0.2456, 0.5412]]}}, "values": {"formation_energy_eV_per_atom": -2.995, "energy_above_hull_meV_per_atom": 0, "cohesive_energy_eV_per_atom": 6.08, "band_gap_eV": 3.39, "gap_is_direct": false, "least_direct_gap_eV": 3.47, "density_g_per_cm3": 6.73, "volume_Å3_per_atom": 15.85, "magnetic_order": "none", "formation_energy_with_spin_orbit_eV_per_atom": -2.99, "band_gap_with_spin_orbit_eV": 3.36, "least_direct_gap_with_spin_orbit_eV": 3.45, "dimensions_of_bonding": 3, "is_polar": false, "nearest_neighbours_Å": {"W–O": 1.93, "Sr–O": 2.43, "Ba–O": 2.69}, "neighbours": {"Ba": "9 O at 2.69 to 3.24 Å [3 more O at 3.42 to 3.51 Å]", "Sr": "6 O (2 at 2.43 and 4 at 2.44 Å) [SrO₆ octahedron]", "W": "6 O at 1.93 Å [WO₆ octahedron]", "O1": "1 W at 1.93 Å, 1 Sr at 2.44 Å and 3 Ba (1 at 2.69, 1 at 2.91 and 1 at 3.24 Å)", "O2": "1 W at 1.93 Å, 1 Sr at 2.43 Å and 3 Ba (1 at 2.75, 1 at 2.87 and 1 at 3.19 Å)", "O3": "1 W at 1.93 Å, 1 Sr at 2.44 Å and 3 Ba (1 at 2.72, 1 at 2.90 and 1 at 3.11 Å)"}, "shortest_distances_of_other_pairs_Å": {"Ba–W": 3.62, "Ba–Sr": 3.63}, "lowest_mixture_of_other_formulas": [{"formula": "Ba3WO6", "space_group": "P1", "share_of_atoms": 0.667, "formation_energy_eV_per_atom": -2.94, "structure_is_by_analogy": true}, {"formula": "Sr3WO6", "space_group": "Cc", "share_of_atoms": 0.333, "formation_energy_eV_per_atom": -2.993, "structure_is_from": "the Materials Project"}], "energy_above_that_mixture_meV_per_atom": -37}, "notes_on_the_results": {"notes": ["Another structure of this formula, one from the Materials Project in space group C2/m, is level with the crystal, and has nearly the same volume.", "No moments survive from a start with parallel spins.", "The band gap is indirect, from the zone-boundary point k = (0.5, 0, 0) to Γ. The least direct gap lies at Γ. Here k is in the reciprocal axes of the conventional cell."]}, "run_times": {"relaxation_and_ground_state": ["The learned potential PET-MAD, first guess at the structure, which DFT may not use (20 atoms): 16 s on 4 vCPUs (AMD EPYC).", "r²SCAN single point, 2 runs (20 atoms): 9 s (24 k-points) and 21 s (36 k-points, spin-polarised) on 4 vCPUs.", "r²SCAN single point (20 atoms, 108 k-points): 5 s on 16 vCPUs (AMD EPYC).", "r²SCAN relaxation (20 atoms, 36 k-points, 4 steps): 8 s on 16 vCPUs (AMD EPYC).", "r²SCAN single point with band energies, 2 runs (20 atoms, 36 k-points): 8 s (bands at 41 k-points) and 11 s (bands at 96 k-points) on 16 vCPUs (AMD EPYC).", "r²SCAN single point with band energies (20 atoms, 36 k-points, bands at 10 k-points): 11 s on 4 vCPUs (AMD EPYC).", "r²SCAN+SOC single point with band energies (20 atoms, 24 k-points, bands at 13 k-points): 12 s on 16 vCPUs (AMD EPYC).", "Together these used 16 vCPU-minutes."]}}